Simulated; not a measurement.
{"formula": "NaTcBr5", "space_group": "C2/c", "property": "refractive index and optical absorption", "method": {"name": "r²SCAN+rVV10 by independent particles, moved to HSE06's gap, without excitons, local fields, phonons or spin–orbit coupling", "program": "dft", "known_error": "We have no test on magnets, and in our tests on 54 other crystals with direct gaps over 1.2 eV, it missed the refractive index measured below the gap by 3% on average."}, "notes": ["In a magnet one shift for all transitions is crude, and those within an ion's own shell, which colour many such crystals, are missing.", "The onsets share the error of HSE06's gap. In our one test on a magnet of a 4d or 5d metal HSE06's gap was about 2 eV wider than the measured one, and in 44 magnetic insulators of 3d metals it missed by 0.7 eV on average.", "The remaining notes are on the crystal's structure and ground state.", "Without a U, the gap in r²SCAN+rVV10 of a compound with moments on an open d shell can be several times too narrow.", "r²SCAN+rVV10 can choose the wrong magnetic order, or give one to a crystal that really has none."], "caution": "The crystal's structure or ground state is in some doubt; see the notes after the results.", "structure": {"cell": {"a": 7.815, "b": 11.647, "c": 9.187, "beta": 107.39}, "sites": [["Na", "4e", 0, 0.4086, 0.25], ["Tc", "4a", 0, 0, 0], ["Br", "4e", 0, 0.0989, 0.25], ["Br", "8f", 0.1368, 0.1801, 0.626], ["Br", "8f", 0.1945, 0.4164, 0.9658]], "relaxed_in": "r²SCAN+rVV10", "starting_structure": "a calculated one from the Alexandria database"}, "values": {"refractive_index_at_long_wavelengths": 2.36, "electronic_permittivity": 5.56, "refractive_index_at_589_nm": 2.76, "refractive_index_at_589_nm_by_polarisation": {"at 53° from c": 2.58, "along b": 2.74, "at 36° from a": 2.96}, "birefringence_at_long_wavelengths": 0.084, "birefringence_at_589_nm": 0.38, "abbe_number": null, "onset_of_direct_absorption_at_1_per_μm_eV": 1.84, "onset_above_band_gap_eV": 0.1, "onset_of_direct_absorption_at_10_per_μm_eV": 2.04, "direct_absorption_at_589_nm_per_μm": 11, "efficiency_of_an_ideal_solar_cell_0.5_μm_thick_by_direct_absorption_percent": 24.3}, "ground_state": {"method": "r²SCAN+rVV10", "program": "dft", "energy_above_hull_meV_per_atom": 40, "magnetic_order": "antiferromagnetic"}, "notes_on_the_results": {"notes": ["Every transition is moved up by 0.65 eV, which makes the least direct gap 1.84 eV, as in HSE06. The band gap in HSE06 is 1.74 eV, and without phonons nothing is absorbed between the two.", "The transition across r²SCAN+rVV10's least direct gap is weak: its Kane energy 2|p|²/m is 0.31 eV, as a mean over polarisations. That is summed over the 2 transitions within about 0.03 eV of the lowest. The first transition at that point whose mean Kane energy is 1 eV or more lies 2.92 eV higher.", "Some polarisation reaches 1 per μm at 1.84 eV, and at 1.95 eV all of them do, a spread of 0.10 eV. The first polarisation lies along b and the last at 6° from a, 90° apart.", "Up to 9 eV, the mean ε₂, smoothed by 0.1 eV, has peaks of 4.3 at 2.9 eV, 3.8 at 4.7 eV, 3.9 at 5.7 eV and 3.3 at 6.6 eV.", "Light of 589 nm lies above the direct gap, so the index there is the real part of a complex one, which we haven't tested and which can change fast with the wavelength. The mean index doesn't rise from 656 nm to 486, where it is 3.06 and 2.54, so it has no Abbe number.", "Sunlight (AM1.5G) offers 21.4 mA/cm² above the band gap of 1.74 eV, of which a film 500 nm thick on a mirror, with no reflection at its front, absorbs 18.4 by direct transitions. With only the radiative loss of a perfect absorber with that gap, a film's efficiency would be 24.3%.", "The remaining notes are on the crystal's structure and ground state.", "The crystal's relaxation moved far from the starting structure.", "The crystal's strongest bonds, judged by their lengths, formed layers before its relaxation, and now form a three-dimensional network."]}, "run_times": {"this_property": ["HSE06 single point with band energies (28 atoms, 12 k-points, bands at 9 k-points, spin-polarised): 3.4 min on 32 vCPUs (Intel Xeon).", "r²SCAN+rVV10 single point with independent-particle optics (28 atoms, 48 k-points, 24-point k-mesh for the optics, 279 bands, k·p interpolation between the k-points, spin-polarised): 3.2 min on 16 vCPUs (Intel Xeon).", "r²SCAN+rVV10 single point with independent-particle optics (28 atoms, 48 k-points, 1 k-point for the optics, 64 empty bands, spin-polarised): 92 s on 16 vCPUs (Intel Xeon).", "Together these used 3.1 vCPU-hours."]}}